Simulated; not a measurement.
{"formula": "MoNi4Rh", "space_group": "F-43m", "property": "magnetic ordering temperature, exchange couplings and magnons", "method": {"name": "r²SCAN linear response, with a classical Monte Carlo", "program": "The DFT code and UppASD 6.0.2"}, "notes": ["The spins are turned slightly, with all the electrons free to relax, and the energy is mapped on E = −Σ J e·e over pairs of unit vectors, so a positive J favours parallel spins.", "The model leaves out anisotropy, which can hold a collinear order against a small gain.", "The Curie–Weiss temperature is much rougher than an ordering temperature, and can have the wrong sign where couplings compete.", "A coupling's neighbours are the number of such pairs that an atom of its first site has, on average."], "caution": "Some of these results are doubtful; see the notes after them.", "structure": {"cell": {"a": 6.546}, "sites": [["Mo", "4a", 0, 0, 0], ["Ni", "16e", 0.6248, 0.6248, 0.6248], ["Rh", "4c", 0.25, 0.25, 0.25]], "relaxed_in": "r²SCAN", "starting_structure": "a calculated one from the Alexandria database"}, "values": {"curie_temperature_K": null, "mean_field_temperature_K": 188, "curie_weiss_temperature_K": 187, "model_keeps_the_order": false, "magnon_bandwidth_meV": null, "mean_spins_with_what_they_induce_μB": {"Ni": 0.43}, "chief_couplings": [{"pair": "Ni–Ni", "distance_Å": 2.31, "neighbours": 3, "J_meV": 10.5}, {"pair": "Ni–Ni", "distance_Å": 2.31, "neighbours": 3, "J_meV": 6.5}, {"pair": "Ni–Ni", "distance_Å": 4.01, "neighbours": 12, "J_meV": 0.13}, {"pair": "Ni–Ni", "distance_Å": 4.63, "neighbours": 6, "J_meV": 0.36}, {"pair": "Ni–Ni", "distance_Å": 4.63, "neighbours": 6, "J_meV": -0.11}, {"pair": "Ni–Ni", "distance_Å": 5.17, "neighbours": 6, "J_meV": -0.7}, {"pair": "Ni–Ni", "distance_Å": 5.17, "neighbours": 6, "J_meV": 0.2}, {"pair": "Ni–Ni", "distance_Å": 6.12, "neighbours": 24, "J_meV": 0.11}, {"pair": "Ni–Ni", "distance_Å": 6.94, "neighbours": 6, "J_meV": -0.8}, {"pair": "Ni–Ni", "distance_Å": 6.94, "neighbours": 12, "J_meV": 0.0}]}, "ground_state": {"method": "r²SCAN", "program": "dft", "energy_above_hull_meV_per_atom": 41, "magnetic_order": "ferromagnetic"}, "notes_on_the_results": {"notes": ["In this calculation it is a metal. The moment on Rh (0.22 μB) counts as induced, and not as a spin. Induced moments are by Hirshfeld's partitioning.", "All of one atom's couplings add up to: Ni +48.3 meV. The model fades them out between 12 and 24 Å, and each sum is of the faded ones, though the chief couplings are given whole.", "Cooled in UppASD, the model ends in a spiral with a period of about 31 Å, 0.23 meV per spin below this order. That gain is 0.9% of the cooled state's energy. In that state the Ni–Ni pairs at 2.31 Å that are parallel in this order have a mean cosine of +0.96, and the Ni–Ni pairs at 6.94 Å that are parallel in this order have a mean cosine of +0.70.", "In a classical Monte Carlo (UppASD) the cooled state orders at 73 K, against 188 K in mean field. Since that state isn't the collinear order that was calculated, only the mean-field figure, which is nearly the same for both, is given as a value. Moments this small change their size as they turn, which the model leaves out, so the temperatures may be wrong by a factor of two or more.", "The response is on a k-mesh of 1,331 points, with a smearing of 0.1 eV.", "A metal's distant couplings converge slowly. In our test on 142 metals of up to 16 atoms, by the force theorem, a k-mesh 1.5 times as fine, with the couplings faded out by 36 Å, changed the mean-field temperature by a median 1%. It changed those stiffnesses and magnon speeds that we would give as values by a median 3%, and one in ten by over 14%, and it reversed the order's stability against small turns in 9 of the metals.", "The remaining notes are on the crystal's structure and ground state.", "DFT often gives a metal weak moments that the real one lacks, so this one's may not be real."]}, "run_times": {"this_property": ["r²SCAN single point (6 atoms, 6×6×6 k-mesh, spin-polarised, light settings): 6 s on 4 vCPUs (AMD EPYC).", "r²SCAN single point with exchange couplings (6 atoms, 11×11×11 k-mesh, spin-polarised): 8.4 min on 8 vCPUs (Intel Xeon).", "UppASD, classical Heisenberg Monte Carlo temperature scan with the model's ground state (4 spins and 6,536 couplings per cell, supercells of some thousands of spins): 13 min on 4 vCPUs (Intel Xeon).", "Together these used 2.0 vCPU-hours."]}}